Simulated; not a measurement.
{"property": "migration barrier of a dopant or an impurity", "host": "Al2O3", "host_structure": "θ-phase", "guest": "P", "defect": "interstitial P", "charge": 5, "unpaired_electrons": 0, "choice_of_charge": "A rough first look in r²SCAN tried the charges +5, +3, +1 and −1. This one was taken as the lowest of those over part of the gap. It needn't be the stable one at a given Fermi level.", "definition": "The highest point of the lowest path that was found on which the guest can travel without end in at least one direction, counted from the defect's lowest form (a form is a relaxed local minimum), at a fixed charge and spin. As for diffusion in equilibrium, the path needn't pass through that form, though a guest that starts there has to get out of it first. The guest may take a host atom's site while that atom stays beside it (within 3.3 Å for the lowest form, unless the path has a lower one, and about 4.7 Å on the way, or 0.3 Å more in the larger cell). It leaves out the energy to form the defect, and any trapping at others.", "method": "Plane-wave PAW DFT in our DFT code, on the host's r²SCAN lattice, with the supercell fixed and all atoms free. Forms were relaxed from many starts and joined by climbing-image elastic bands, in r²SCAN at 420 eV, in 100 sites with one mean-value k-point. The search then went on from its low forms and hops in 240 sites with the Γ point. In all it took 216 relaxations and 205 bands in r²SCAN. r²SCAN's barrier is from single points on the deciding structures, at 520 eV with one mean-value k-point. HSE06's adds to each of those the change from r²SCAN to HSE06 in the 100-site cell, where both relaxed the forms and the bands. HSE06 had no search of its own. The barrier has no spin polarisation. Single points at 420 eV, with the searches' k-points, then tested the lowest form and the highest saddle against r²SCAN's triplet and, if that lay under 2.5 eV above, against a start with opposite spins. Warnings about magnetism can come from those. A charged cell has a uniform background, and no correction, which would nearly cancel in a barrier. There is no zero-point, thermal, spin–orbit or added dispersion term.", "known_errors": "Against measured barriers of interstitials, r²SCAN missed 13 in covalent semiconductors, mostly silicon, by 0.11 eV on average (at worst 0.75 too low); 5 of H, Li and He in TiO₂, SnO₂ and In₂O₃ by 0.42 eV on average (at worst 1.15 too low); and 10 loosely measured ones, most in nitrides, by 0.43 eV on average (at worst 1.15 too low). HSE06 did about as well. None was of a halogen or in HfO₂, ZrO₂ or Al₂O₃, and a measured barrier can include trapping or be along a harder direction. The search can miss a lower form or path. A second one, with other random starts and twice the effort, moved 3 of 97 barriers by over 0.1 eV. VASP, on the same structures, came within 0.02 eV of 18 r²SCAN barriers of closed-shell defects in hosts with a gap, on average, and 0.11 at worst.", "doubts": ["Some of these results are doubtful; see the notes after them."], "migration_barrier_eV": {"r2SCAN": 2.92, "HSE06": 2.86}, "r2SCAN_barrier_is_for_travel": "along [0 1 0]", "directions": {"about": "These are r²SCAN's as relaxed, and those by extent count from form A. Directions and planes are in the conventional cell, and stand for their equivalents, which together may span more dimensions than one path does. All but the lowest had a lighter search, and so are upper bounds.", "r2SCAN_barriers_by_extent_of_travel_eV": {"along [0 1 0]": 2.92, "within the (1 0 0) plane": 3.32, "in all three dimensions": 3.68}, "if_it_never_rests_on_a_host_site": {"r2SCAN_barrier_eV": 2.06, "from_a_form_whose_r2SCAN_energy_is_eV": 0.86, "which_is": "P between the sites. Nearest to the guest are 6 O at 1.67 to 1.84 Å."}}, "path": {"about": "Structures and energies here are r²SCAN's as relaxed, before the final single points, and energies count from form A. A letter stands for all of a form's copies by symmetry, and a hop may be taken either way. Up to five of the lowest forms are listed, with those on the path. Other atoms than those named may lie well off their sites.", "forms": {"A": {"r2SCAN_energy_eV": 0.0, "is": "P on a site of Al, with a displaced Al atom 3.2 Å from it. Nearest to the guest are 4 O at 1.55 to 1.57 Å."}, "B": {"r2SCAN_energy_eV": 0.52, "is": "P on a site of Al, with a displaced Al atom 2.9 Å from it. Nearest to the guest are 4 O at 1.53 to 1.55 Å."}, "C": {"r2SCAN_energy_eV": 0.86, "is": "P between the sites. Nearest to the guest are 6 O at 1.67 to 1.84 Å."}, "D": {"r2SCAN_energy_eV": 1.05, "is": "P between the sites. Nearest to the guest are 4 O at 1.51 to 1.58 Å."}, "E": {"r2SCAN_energy_eV": 1.13, "is": "P between the sites, with a displaced Al atom 3.2 Å from it. Nearest to the guest are 4 O at 1.62 to 1.68 Å and 2 O at 1.89 to 1.95 Å."}, "F": {"r2SCAN_energy_eV": 2.23, "is": "P between the sites, with a displaced Al atom 2.7 Å from it. Nearest to the guest are 4 O at 1.52 to 1.58 Å."}, "G": {"r2SCAN_energy_eV": 2.49, "is": "P between the sites. Nearest to the guest are 4 O at 1.55 to 1.58 Å."}, "H": {"r2SCAN_energy_eV": 2.52, "is": "P between the sites. Nearest to the guest are 5 O at 1.58 to 1.75 Å."}, "I": {"r2SCAN_energy_eV": 2.63, "is": "P between the sites, with a displaced Al atom 2.5 Å from it. Nearest to the guest are 4 O at 1.52 to 1.58 Å."}}, "hops": [{"hop": 1, "between": ["D", "I"], "largest_moves": "P by 0.9 Å, Al by 0.8 Å and O by 0.8 Å", "r2SCAN_energies_along_it_eV": [1.05, 1.91, 2.71, 2.83, 2.63]}, {"hop": 2, "between": ["I", "F"], "largest_moves": "Al by 1.1 Å", "r2SCAN_energies_along_it_eV": [2.63, 2.74, 2.58, 2.41, 2.23]}, {"hop": 3, "between": ["H", "F"], "largest_moves": "Al by 1.3 Å, Al by 1.2 Å and P by 0.8 Å", "r2SCAN_energies_along_it_eV": [2.52, 2.81, 2.77, 2.81, 2.92, 2.57, 2.23], "is_the_highest": true}, {"hop": 4, "between": ["H", "G"], "largest_moves": "O by 0.5 Å", "r2SCAN_energies_along_it_eV": [2.52, 2.63, 2.59, 2.52, 2.49]}], "a_sequence_of_hops_that_repeats": [1, 2, 3, 4, 4, 3, 2, 1], "at_the_highest_saddle": "Nearest to the guest are 4 O at 1.54 to 1.65 Å and 1 O at 1.97 Å.", "r2SCAN_top_of_the_lowest_path_found_that_passes_through_A_as_relaxed_eV": 2.93}, "r2SCAN_as_relaxed_by_sites_in_the_supercell_eV": {"100": 2.51, "240": 2.92, "100, for the larger cell's form and saddle": 2.56}, "structures": {"about": "The cells are the host's r²SCAN ones. The atoms are those within 4.5 Å of the guest, in Å from it, as r²SCAN relaxed them. The saddle needn't lie beside the lowest form.", "space_group": "C2/m (12)", "conventional_cell_ang": [[11.807, 0.0, 0.0], [0.0, 2.909, 0.0], [-1.365, 0.0, 5.451]], "supercell_ang": [[2.729, 8.728, -10.903], [2.729, -8.728, -10.903], [-13.171, 0.0, 5.451]], "lowest_form": ["P 0.00 0.00 0.00", "O -0.48 -0.02 -1.47", "O 0.91 1.24 0.22", "O -1.16 0.00 1.04", "O 0.79 -1.33 0.25", "Al -0.07 -2.96 0.02", "O 1.60 1.42 -2.31", "O 3.11 -0.08 -0.47", "Al 1.30 2.72 -1.06", "Al -0.14 1.36 -2.91", "O 0.39 1.34 2.90", "O -2.90 1.34 -0.49", "Al 2.88 1.26 0.79", "Al -3.20 -0.15 0.60", "O -2.82 -1.57 -0.50", "Al -0.08 -1.62 -2.88", "O 2.63 -0.12 2.02", "Al 2.88 -1.54 0.66", "Al -1.44 1.39 2.66", "O 1.71 -1.47 -2.45", "O 0.38 -1.58 2.92", "O -0.40 2.90 -1.64", "O -1.41 2.76 1.32", "Al 2.67 0.00 -2.18", "O -0.41 -2.98 -1.69", "Al -1.46 -1.65 2.70", "O -1.30 -2.98 1.30", "Al 1.31 -0.12 3.26", "Al -0.99 3.69 -0.09", "O -3.29 1.27 2.02", "O -1.72 -0.12 3.71", "O 3.01 2.74 -0.42", "O 0.05 -0.10 -4.09", "O -3.25 -1.52 2.00", "O -1.94 1.36 -3.39", "Al -3.29 1.34 -2.20", "O 0.87 4.09 0.19", "O -1.92 -1.54 -3.42", "Al -3.24 -1.58 -2.20", "O 3.01 -2.94 -0.48", "Al -3.27 2.68 0.74", "O 2.61 2.76 2.01", "O 2.60 -2.96 1.98", "Al -3.14 -3.03 0.64", "Al 1.30 2.79 3.26", "O 0.90 -4.39 0.33"], "highest_saddle": ["P 0.00 0.00 0.00", "O -0.37 0.89 1.20", "O 0.45 0.76 -1.36", "O 1.57 -0.43 0.24", "O -1.52 -0.39 -0.52", "O -0.27 -1.65 1.04", "Al 1.14 -2.19 0.04", "Al -2.31 1.08 0.87", "O 0.69 -2.04 -1.63", "Al 2.31 1.04 -0.97", "Al -0.46 -0.55 2.83", "O -1.89 2.37 -0.36", "O 2.06 2.26 0.33", "Al 0.92 -0.65 -2.90", "O -2.27 -0.53 2.06", "Al -2.17 -2.08 0.82", "Al -2.24 -0.53 -2.25", "O 1.37 -0.56 2.97", "O -0.89 -0.58 -3.36", "O 2.73 -0.44 -2.21", "Al -0.45 2.48 2.82", "Al 1.01 3.68 0.13", "Al -2.25 2.38 -2.08", "Al 0.85 2.50 -2.85", "O -1.79 -3.43 -0.36", "O -2.27 2.37 2.17", "O -0.73 0.93 3.83", "O -0.29 3.77 1.39", "O -3.18 0.91 -2.36", "O 1.38 2.36 3.00", "Al 3.93 -0.60 0.94", "O 2.56 2.27 -2.25", "O 4.03 0.75 -0.40", "O 1.95 -3.60 0.47", "O 0.51 3.78 -1.57", "O -4.01 0.90 0.41", "Al 2.30 0.90 3.32", "O -0.94 2.32 -3.32", "O 1.05 0.90 -4.00", "O 3.63 0.86 2.10", "O 3.85 -1.96 -0.34", "O -3.15 -2.00 -2.32", "O -0.74 -2.04 3.83", "O -3.94 -1.97 0.41", "Al -2.12 3.88 0.74"]}, "notes_on_the_results": {"doubts": ["r²SCAN's barrier changed by +0.41 eV from the smaller supercell to the larger, so it may not be converged in the cell's size.", "In r²SCAN a form with the displaced host atom further from the guest, or the host further rearranged, lies up to 0.6 eV below the lowest compact form. It isn't the zero here, so the barrier may be too low by that much, or the defect may break up before it travels."]}, "warnings_in_any_run_including_those_set_aside": {"cutoff_below_recommended": "The cutoff of 420 eV is below the recommended 500 eV.", "lost_moment": "An atom or the cell lost its initial magnetic moment.", "changed_spin": "The magnetic moment of an atom or the cell changed by 0.1 Bohr magnetons between two SCF runs.", "neb_end_point": "The first end point is at least 0.383 eV higher than another geometry on the same side of the energy maximum, so the barrier from this end point is underestimated."}, "run_times": ["a first look at one charge, with several r²SCAN relaxations side by side, in our DFT code (101 atoms): 295 s on 16 vCPUs (AMD EPYC).", "a stretch of the search, which is many r²SCAN relaxations and elastic bands, in our DFT code, 3 runs (101 to 241 atoms): 2,768 to 6,113 s each on 16 vCPUs (AMD EPYC).", "r²SCAN single point, in our DFT code, 2 runs (101 atoms): 14 s each on 16 vCPUs (AMD EPYC).", "r²SCAN single point, at the higher cutoff and on the finer mesh, in our DFT code, 6 runs (241 atoms): 33 to 47 s each on 16 vCPUs (AMD EPYC).", "relaxations in r²SCAN and then in HSE06, in our DFT code (101 atoms): 56 s on 16 vCPUs (AMD EPYC).", "elastic bands in r²SCAN and then in HSE06, with their ends' relaxations, in our DFT code, 5 runs (101 atoms): 219 to 291 s each on 16 vCPUs (AMD EPYC).", "HSE06 single point, in our DFT code (101 atoms): 38 s on 16 vCPUs (AMD EPYC).", "r²SCAN single points that test a closed shell against spin-polarised states, in our DFT code, 3 runs (101 to 241 atoms): 35 to 98 s each on 16 vCPUs (AMD EPYC)."]}